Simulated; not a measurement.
{"formula": "RhBi", "space_group": "P6_3/mmc", "property": "Bader charges", "method": {"name": "r²SCAN, with Bader's analysis of the density", "program": "our DFT code", "known_error": "In our tests on over 100 crystals, our DFT code's and VASP's mean charges of an element differed by 0.01 e in the median, and by about 0.3 e at most, in perchlorates, where our DFT code's match a calculation with all the electrons."}, "notes": ["A Bader charge is not an oxidation state: in a salt it's usually smaller, and in an alloy it also counts how the atoms share the space.", "Our own script averages the atoms' charges, and gives any maximum of the density on a bond between two like atoms of a non-metal or metalloid to those atoms.", "Electrons between the atoms, as in an electride, count as an atom's unless the density has a maximum there.", "The values leave out spin–orbit coupling."], "structure": {"cell": {"a": 4.13, "c": 5.691}, "sites": [["Rh", "2a", 0, 0, 0], ["Bi", "2c", "1/3", "2/3", 0.25]], "relaxed_in": "r²SCAN", "starting_structure": "a measured one from the Crystallography Open Database"}, "values": {"mean_charges_e": {"Rh": -0.46, "Bi": 0.46}, "mean_basin_volumes_Å3": {"Rh": 18.9, "Bi": 23.1}}, "ground_state": {"method": "r²SCAN", "program": "our DFT code", "energy_above_hull_meV_per_atom": 0, "magnetic_order": "none"}, "run_times": {"this_property": ["Our DFT code, r²SCAN single point with Bader charges (4 atoms, 3,072 k-points): 16 s on 4 vCPUs (Intel Xeon)."]}}